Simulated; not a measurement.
{"formula": "CoRuF5", "space_group": "C2/c", "property": "orbital make-up of the electronic states", "method": {"name": "r²SCAN+U (U = 2.3 eV on Co), with Löwdin's projections of the states", "program": "our DFT code", "known_error": "In our tests on eleven compounds of Cr to Ni, VASP's U, which acts on other orbitals than our DFT code's, gave the d states 1 to 9 points more of the valence edge, in one made the lowest empty state another band's, and moved the d states' centre up by up to 0.4 eV and the anion's p down by up to 0.6 in the five where those were compared, while another choice of orbitals often changes a share by 10 to 60% of itself."}, "notes": ["Our DFT code projects the states on free atoms' orbitals, made orthogonal by Löwdin's method, and our own script averages over energy, so counts and shares are approximate.", "A shell's centre is the mean energy of the middle 80% of its filled states, over all its element's atoms, and its marks are the means around their 10% and 90% points. Its count includes its share of the bonds, so a formally empty shell has one too.", "What a shell has below the lowest energy that is counted, as in the 2s bands of N, O and F, is left out, so its count can be short.", "Energies are from the valence-band top, and states are counted down to −12 eV. A shell may have gaps between its marks, so its centre is a mean and needn't be a level. Weight in a distant band can pull a mark far out, and the centre too.", "The U lowers the filled states of the shell that it acts on and raises the empty ones, so these figures depend on its size.", "The shares of the highest filled and the lowest empty state are means over any states that are degenerate with them. Those within 0.3 eV can differ, since a flatter band nearby can outweigh that state.", "The rest of the states lies in shells that aren't named, such as most elements' outer s, or in no orbital, as between the atoms. Most metals' empty p shells aren't projected on, so their neighbours' counts and shares take in part of that weight.", "The remaining notes are on the crystal's structure and ground state.", "r²SCAN+U can choose the wrong magnetic order, or give one to a crystal that really has none."], "caution": "The crystal's structure or ground state is in some doubt; see the notes after the results.", "values": {"filled_shells": {"Co 3d": {"electrons_per_atom": 7.1, "centre_eV": -4.0, "lower_mark_eV": -7.1, "upper_mark_eV": -2.0}, "Ru 4d": {"electrons_per_atom": 6.0, "centre_eV": -2.42, "lower_mark_eV": -7.7, "upper_mark_eV": -0.2}, "F 2p": {"electrons_per_atom": 5.6, "centre_eV": -5.77, "lower_mark_eV": -7.8, "upper_mark_eV": -3.7}}, "shares_within_0.3_eV_of_the_valence_band_top_percent": {"Ru 4d": 77, "F 2p": 20, "Co 3d": 2, "the rest": 2}, "shares_within_0.3_eV_of_the_conduction_band_bottom_percent": {"Ru 4d": 81, "F 2p": 16, "Co 3d": 2, "the rest": 1}, "shares_of_the_highest_filled_state_percent": {"Ru 4d": 75, "F 2p": 21, "Co 3d": 2, "the rest": 2}, "shares_of_the_lowest_empty_state_percent": {"Ru 4d": 81, "F 2p": 15, "Co 3d": 3, "the rest": 2}}, "structure": {"cell": {"a": 8.572, "b": 6.304, "c": 7.428, "beta": 114.78}, "sites": [["Co", "4e", 0, 0.4719, 0.25], ["Ru", "4a", 0, 0, 0], ["F", "4e", 0, 0.1315, 0.25], ["F", "8f", 0.0295, 0.3055, 0.961], ["F", "8f", 0.2513, 0.4557, 0.3577]], "relaxed_in": "r²SCAN+U (U = 2.3 eV on Co)", "starting_structure": "a calculated one from the Alexandria database"}, "ground_state": {"method": "r²SCAN+U", "program": "our DFT code", "energy_above_hull_meV_per_atom": 75, "magnetic_order": "antiferromagnetic", "kind_of_order_is_decided_in_this_method": false}, "notes_on_the_results": {"notes": ["The remaining notes are on the crystal's structure and ground state.", "The magnetic order is undecided, since the lowest states are too close to rank with confidence.", "The gap depends on the order: in r²SCAN+U and on the same k-points, another state, with a net moment of 4.0 μB per formula unit, has a gap that is 0.14 eV narrower.", "The electrons with a U may settle in several states, and this is the lowest that a search found in this cell.", "The crystal has moments on Ru, which has no U, and in our tests on such compounds the gap in r²SCAN+U was typically a third of HSE06's.", "The ground state leaves out spin–orbit coupling, which is strong on Ru, and can change or remove the moments, and with them the order and any gap."]}, "run_times": {"this_property": ["Our DFT code, r²SCAN+U single point with density of states (28 atoms, 90 k-points, 648-point k-mesh for the density of states, spin-polarised): 2.8 min on 16 vCPUs (AMD EPYC)."]}}